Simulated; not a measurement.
{"formula": "CoNiCu2", "space_group": "R3m", "property": "relaxed structure and formation energy", "method": {"name": "r²SCAN", "program": "dft", "known_error": "On magnetic metals in our tests, it missed measured formation enthalpies by 0.08 eV per atom and volumes by 2% on average. Its competing phases and elements may have used any of our builds. Put on one zero, their energies agreed within 0.13 meV per atom in nine of ten, but about one magnetic run in fifty ended in another state."}, "notes": ["A learned potential took the relaxation's first steps, and DFT finished it. No distortion of lower symmetry was looked for, except any that an order of spins or orbitals brings, so the crystal may be unstable against one.", "The hull is built from a list of measured and predicted phases of these elements, in the same method. Most of those were relaxed by a learned potential and then loosely by DFT, which in a few left the potential's cell as it was.", "In our tests the cohesive energies of 22 transition metals missed by 0.4 eV per atom on average, and a compound carries its elements' errors in proportion.", "The states at the Fermi level are averaged over about 0.1 eV.", "A label such as Cu1 counts that element's sites, in the structure's order.", "The formation energy is relative to ferromagnetic fcc Co (lower in r²SCAN than its usual form), ferromagnetic fcc Ni and fcc Cu.", "Our list of phases has no other structure of this formula, so none was compared.", "r²SCAN puts the magnetic metals Cr, Fe and Co too low in energy beside many of their compounds, so one that has been made can seem unstable, most of all where that element is among its competing phases. In our tests, the formation energies of CoSb, Co₂P, Zr₂Co, HfCo₂, FeGe, FeSi and Cr₃Si lay about 0.1 to 0.2 eV per atom above measured ones, but those of Pt's alloys with Cr or Fe (CrPt₃, FePt, FePt₃ and Fe₃Pt) lay about as far below.", "r²SCAN can give a metal moments that are too large, or that the real one lacks, and can choose the wrong order."], "caution": "Some of these results are doubtful; see the notes after them.", "values": {"formation_energy_eV_per_atom": 0.051, "energy_above_hull_meV_per_atom": 64, "cohesive_energy_eV_per_atom": 4.24, "band_gap_eV": 0.0, "states_at_fermi_level_per_eV_per_atom": 0.6, "unenhanced_sommerfeld_coefficient_mJ_per_K2_per_mol_of_atoms": 1.41, "density_g_per_cm3": 9.18, "volume_Å3_per_atom": 11.06, "magnetic_order": "ferromagnetic", "kind_of_order_is_decided_in_this_method": false, "net_moment_μB_per_formula_unit": 2.47, "dimensions_of_bonding": 3, "is_polar": true, "nearest_neighbours_Å": {"Co–Ni": 2.46, "Cu–Cu": 2.49}, "neighbours": {"Co": "3 Ni at 2.46 Å, 6 Co at 2.49 Å and 3 Cu at 2.55 Å [cuboctahedron]", "Ni": "3 Co at 2.46 Å, 6 Ni at 2.49 Å and 3 Cu at 2.52 Å [cuboctahedron]", "Cu1": "9 Cu (6 at 2.49 and 3 at 2.54 Å) and 3 Ni at 2.52 Å [cuboctahedron]", "Cu2": "9 Cu (6 at 2.49 and 3 at 2.54 Å) and 3 Co at 2.55 Å [cuboctahedron]"}, "lowest_mixture_of_other_formulas": [{"formula": "CoNi", "space_group": "Pmma", "share_of_atoms": 0.5, "formation_energy_eV_per_atom": -0.024, "structure_is_from": "our own calculations"}, {"formula": "Cu", "share_of_atoms": 0.5}], "energy_above_that_mixture_meV_per_atom": 64}, "structure": {"cell": {"a": 2.486, "c": 24.808}, "sites": [["Co", "3a", 0, 0, 0], ["Ni", "3a", 0, 0, 0.2528], ["Cu", "3a", 0, 0, 0.5027], ["Cu", "3a", 0, 0, 0.7517]], "relaxed_in": "r²SCAN", "before_relaxation": {"source": "a calculated one from the Alexandria database", "space_group": "R3m", "cell": {"a": 2.509, "c": 24.983}, "sites": [["Co", "3a", 0, 0, 0], ["Ni", "3a", 0, 0, 0.2535], ["Cu", "3a", 0, 0, 0.5032], ["Cu", "3a", 0, 0, 0.751]]}}, "notes_on_the_results": {"notes": ["The magnetic order is undecided, since the lowest states are too close to rank with confidence."]}, "run_times": {"relaxation_and_ground_state": ["The learned potential PET-OMat, first guess at the structure, which DFT may not use (4 atoms): 8 s on 4 vCPUs (Intel Xeon).", "r²SCAN single point, 6 runs: from 8 s (4 atoms, 256 k-points, spin-polarised) to 21 s (8 atoms, 512 k-points, spin-polarised, light settings) on 4 vCPUs (AMD EPYC), summing to 84 s.", "r²SCAN single point, 8 runs (spin-polarised): from 22 s (8 atoms, 512 k-points, light settings) to 96 s (16 atoms, 640 k-points) on 16 vCPUs (AMD EPYC), summing to 6.1 min.", "r²SCAN relaxation (4 atoms, 1,024 k-points, spin-polarised, 6 steps): 26 s on 4 vCPUs (AMD EPYC).", "r²SCAN relaxation, 5 runs (spin-polarised): from 29 s (8 atoms, 2,700 k-points, 4 steps) to 1.7 min (16 atoms, 225 k-points, 5 steps) on 16 vCPUs (AMD EPYC), summing to 3.8 min.", "r²SCAN single point with band energies (4 atoms, 5,400 k-points, bands at 525 k-points, spin-polarised): 25 s on 16 vCPUs (AMD EPYC).", "Together these used 2.9 vCPU-hours."]}}